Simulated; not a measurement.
{"series": "On chlorides, heavier halides and chlorinated surfaces, a metal atom takes 1 C₂H₅ in exchange for the surface's halide", "what_changes": "the surface", "about": "These values are gathered from the members' own records, and the series may have further members that aren't given here. A pair of members is compared in the methods that have both. The methods disagree on it if two put it in opposite orders, each by more than any stated margin, and it's otherwise too close to tell if one is within that margin. Signs are counted likewise. A percentage is null where the mean size is within the margin. Agreement between methods doesn't show that they're right.", "quantities": [{"quantity": "the energy to take up the last ligand from its acid, in eV"}, {"quantity": "the energy for the atom to leave with its ligands, in eV"}, {"quantity": "the energy of the whole removal from this site, in eV"}, {"quantity": "the energy of the whole removal from the bulk crystal, in eV", "methods_and_checks": ["A model of a step in thermal atomic layer etching. Materials and reagents are varied systematically, so this pair needn't be a known or workable etch. Each value is the energy of its equation's right side less the left, so a large positive one is a very unfavourable step. What isn't in square brackets is a gas. Each gas is the one written molecule, though some would condense or form dimers, as those of Al and Ga do strongly. Plane-wave PAW DFT, with no zero-point terms. Learned potentials proposed the structures, r²SCAN+rVV10 converged them, and any other method is a single point on those. RPBE has no dispersion term, so can put a state that dispersion binds, as it does a large adsorbed molecule, far too high. This sort missed our check against the temperatures at which chlorosilanes and TiCl₄ begin to etch fluoride powders, which tests only an order. Over 17 cases, the energy of an atom's whole removal from one flat face in r²SCAN+rVV10 put 28 of 38 like pairs (74%) in the measured order, where the mark was 75% and chance gives 50%. Those cases rest on seven slabs, and no other ligand or sort of surface was tested. With two or more ligands on the atom, one search alone can miss a far lower form. "], "members": [{"member": "AgCl(100)", "note": "[Ag's share of the crystal] + C₂H₆ → Ag(C₂H₅) + HCl. It doesn't depend on the face. Its own record lists a doubt.", "r²SCAN+rVV10": 4.02, "HSE06-D3(BJ)": 4.01, "rev-vdW-DF2": 3.34, "RPBE": 2.45, "ωB97M-V": 4.1}, {"member": "CoCl₂(10-14)", "note": "[Co's share of the crystal] + C₂H₆ → CoCl(C₂H₅) + HCl. In r²SCAN+rVV10 another spin of CoCl(C₂H₅) lies within 0.3 eV, which the other methods didn't calculate and may prefer. It doesn't depend on the face. Its own record lists a doubt.", "r²SCAN+rVV10": 4.25, "HSE06-D3(BJ)": 4.33, "rev-vdW-DF2": 3.75, "RPBE": 2.64, "ωB97M-V": 4.4}, {"member": "CoCl₂(10-14) with one added CoCl₂ unit", "note": "[Co's share of the crystal] + C₂H₆ → CoCl(C₂H₅) + HCl. In r²SCAN+rVV10 another spin of CoCl(C₂H₅) lies within 0.3 eV, which the other methods didn't calculate and may prefer. It doesn't depend on the face.", "r²SCAN+rVV10": 4.25, "HSE06-D3(BJ)": 4.33, "rev-vdW-DF2": 3.75, "RPBE": 2.64, "ωB97M-V": 4.4}, {"member": "CuCl(110)", "note": "[Cu's share of the crystal] + C₂H₆ → Cu(C₂H₅) + HCl. It doesn't depend on the face. Its own record lists a doubt.", "r²SCAN+rVV10": 4.08, "HSE06-D3(BJ)": 4.14, "rev-vdW-DF2": 3.46, "RPBE": 2.67, "ωB97M-V": 3.99}, {"member": "CuCl₂(001)", "note": "[Cu's share of the crystal] + C₂H₆ → CuCl(C₂H₅) + HCl. It doesn't depend on the face. Its own record lists a doubt.", "r²SCAN+rVV10": 3.39, "HSE06-D3(BJ)": 3.46, "rev-vdW-DF2": 2.85, "RPBE": 1.86}, {"member": "LaCl₃(10-10)", "note": "[La's share of the crystal] + C₂H₆ → LaCl₂(C₂H₅) + HCl. It doesn't depend on the face.", "r²SCAN+rVV10": 6.1, "HSE06-D3(BJ)": 6.22, "rev-vdW-DF2": 5.71, "RPBE": 4.08, "ωB97M-V": 6.4}, {"member": "MgCl₂(10-14)", "note": "[Mg's share of the crystal] + C₂H₆ → MgCl(C₂H₅) + HCl. It doesn't depend on the face.", "r²SCAN+rVV10": 5.13, "HSE06-D3(BJ)": 5.11, "rev-vdW-DF2": 4.65, "RPBE": 3.78, "ωB97M-V": 5.04}, {"member": "MnCl₂(10-14)", "note": "[Mn's share of the crystal] + C₂H₆ → MnCl(C₂H₅) + HCl. It doesn't depend on the face.", "r²SCAN+rVV10": 4.5, "HSE06-D3(BJ)": 4.58, "rev-vdW-DF2": 4.01, "RPBE": 2.98, "ωB97M-V": 4.67}, {"member": "NiCl₂(10-14)", "note": "[Ni's share of the crystal] + C₂H₆ → NiCl(C₂H₅) + HCl. In r²SCAN+rVV10 another spin of NiCl(C₂H₅) lies within 0.3 eV, which the other methods didn't calculate and may prefer. The Ni ion's spin changes, on which methods differ much. It doesn't depend on the face.", "r²SCAN+rVV10": 4.23, "HSE06-D3(BJ)": 4.46, "rev-vdW-DF2": 3.1, "RPBE": 2.25, "ωB97M-V": 4.5}, {"member": "NiCl₂(10-14) with one added NiCl₂ unit", "note": "[Ni's share of the crystal] + C₂H₆ → NiCl(C₂H₅) + HCl. In r²SCAN+rVV10 another spin of NiCl(C₂H₅) lies within 0.3 eV, which the other methods didn't calculate and may prefer. The Ni ion's spin changes, on which methods differ much. It doesn't depend on the face.", "r²SCAN+rVV10": 4.23, "HSE06-D3(BJ)": 4.46, "rev-vdW-DF2": 3.1, "RPBE": 2.25, "ωB97M-V": 4.5}, {"member": "α-PdCl₂(110)", "note": "[Pd's share of the crystal] + C₂H₆ → PdCl(C₂H₅) + HCl. It doesn't depend on the face.", "r²SCAN+rVV10": 2.92, "HSE06-D3(BJ)": 2.94, "rev-vdW-DF2": 2.58, "RPBE": 1.53}, {"member": "δ-ZnCl₂(100)", "note": "[Zn's share of the crystal] + C₂H₆ → ZnCl(C₂H₅) + HCl. It doesn't depend on the face.", "r²SCAN+rVV10": 3.08, "HSE06-D3(BJ)": 3.08, "rev-vdW-DF2": 2.64, "RPBE": 1.82, "ωB97M-V": 3.03}], "agreement": {"margin": 0.03, "all methods but RPBE": {"on_each_member's_sign": {"agree": 12, "disagree": 0}, "on_each_pair's_order": {"agree": 55, "disagree": 9, "too_close_to_tell": 2}}, "all methods": {"on_each_member's_sign": {"agree": 12, "disagree": 0}, "on_each_pair's_order": {"agree": 53, "disagree": 9, "too_close_to_tell": 4}}, "HSE06-D3(BJ) against r²SCAN+rVV10": {"on_each_member's_sign": {"agree": 12, "disagree": 0}, "on_each_pair's_order": {"agree": 60, "disagree": 0, "too_close_to_tell": 6}, "mean_difference": 0.0783, "mean_absolute_difference_as_percent_of_the_mean_size": 2.0, "mean_absolute_difference_in_changes_between_members_as_percent_of_their_mean_size": 9.7}, "rev-vdW-DF2 against r²SCAN+rVV10": {"on_each_member's_sign": {"agree": 12, "disagree": 0}, "on_each_pair's_order": {"agree": 56, "disagree": 4, "too_close_to_tell": 6}, "mean_difference": -0.603, "mean_absolute_difference_as_percent_of_the_mean_size": 14.4, "mean_absolute_difference_in_changes_between_members_as_percent_of_their_mean_size": 28.4}, "ωB97M-V against r²SCAN+rVV10": {"on_each_member's_sign": {"agree": 10, "disagree": 0}, "on_each_pair's_order": {"agree": 38, "disagree": 1, "too_close_to_tell": 6}, "mean_difference": 0.116, "mean_absolute_difference_as_percent_of_the_mean_size": 3.7, "mean_absolute_difference_in_changes_between_members_as_percent_of_their_mean_size": 21.3}, "RPBE against r²SCAN+rVV10": {"on_each_member's_sign": {"agree": 12, "disagree": 0}, "on_each_pair's_order": {"agree": 54, "disagree": 4, "too_close_to_tell": 8}, "mean_difference": -1.6, "mean_absolute_difference_as_percent_of_the_mean_size": 38.3, "mean_absolute_difference_in_changes_between_members_as_percent_of_their_mean_size": 31.0}}}]}